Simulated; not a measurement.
{"formula": "Sr2CaF6", "space_group": "Immm", "property": "effective masses", "method": {"name": "r²SCAN without spin–orbit coupling or phonons, as the bare bands' conductivity masses, averaged over each edge's carriers at 300 K", "program": "The DFT code and BoltzTraP2 26.3.1", "known_error": "We have no test on bands as narrow as its holes', whose masses depend strongly on the functional, and whose real carriers often hop as small polarons, while in our tests the electrons' masses of 12 semiconductors were 8% off HSE06's."}, "notes": ["A carrier's mass is the harmonic mean over directions.", "The distance to the next band is the least at one k-point, among the states within 0.1 eV of the edge.", "Coordinates of k are in the reciprocal axes of the conventional cell.", "The remaining notes are on the crystal's structure and ground state.", "The gap of a halide in r²SCAN is typically 25 to 35% too narrow, by our tests."], "structure": {"cell": {"a": 4.017, "b": 5.687, "c": 12.008}, "sites": [["Sr", "4i", 0, 0, 0.335], ["Ca", "2a", 0, 0, 0], ["F", "4h", 0, 0.2637, 0.5], ["F", "8l", 0, 0.243, 0.161]], "relaxed_in": "r²SCAN", "starting_structure": "a calculated one, made by putting other elements into a structure from the Materials Project or the Crystallography Open Database and relaxing it with the learned potential PET-OMat"}, "values": {"electron_mass_mₑ": 0.55, "electron_masses_by_direction_mₑ": {"along a": 0.54, "along c": 0.54, "along b": 0.55}, "electron_density_of_states_mass_mₑ": 0.54, "effective_density_of_conduction_states_at_300_K_per_cm3": 1e+19, "conduction_bottom_at": "Γ", "distance_to_the_next_conduction_band_eV": 1.23, "hole_mass_mₑ": 3.4, "hole_masses_by_direction_mₑ": {"along b": 1.8, "along a": 5.7, "along c": 6.3}, "hole_density_of_states_mass_mₑ": 6.9, "effective_density_of_valence_states_at_300_K_per_cm3": 4.6e+20, "valence_top_at": "zone-boundary point k = (0, 0, 1)", "distance_to_the_next_valence_band_eV": 0.0}, "ground_state": {"method": "r²SCAN", "program": "dft", "energy_above_hull_meV_per_atom": 12, "magnetic_order": "none"}, "run_times": {"this_property": ["r²SCAN single point with band energies (9 atoms, 64 k-points, bands at 77 k-points): 10 s on 4 vCPUs (AMD EPYC).", "r²SCAN single point with band energies, 4 runs (9 atoms, 64 k-points): from 7 s to 12 s (both of those: bands at 320 k-points) on 16 vCPUs (AMD EPYC), summing to 38 s.", "BoltzTraP2, band interpolation and Boltzmann transport (9 atoms, 8 bands, 582 irreducible k-points): 10 s on 4 vCPUs (Intel Xeon).", "Together these used 11 vCPU-minutes."]}}